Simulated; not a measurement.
{"material": "Ni(111) on ZrO₂(110) (polar orthorhombic hafnia structure)", "family": "metal films on oxides and halides", "design": {"metal": "Ni(111)", "substrate": "o-ZrO2(110)"}, "interface": "Ni(111) on ZrO₂(110) (polar orthorhombic hafnia structure)", "metal_structure": "fcc", "model": "A clean film on a clean face, at 0 K. It is strained to a common cell with at least six of its atoms to a layer, and never to a smaller one or a multiple of that, even where the two lattices match, so it usually meets the face at many different sites. The work of adhesion is the work to part them, or twice the metal's surface energy if that is less. The contact angle follows from it by the Young–Dupré equation.", "method": "r²SCAN+rVV10 with PAW at 450 eV, in the DFT code. The learned potential PET-MAD searched for the face's reconstruction and the film's placing, and DFT relaxed the lowest that it found, with the ceramic's lower half held and the film's outer layers rigid. There is no dipole correction. Each material's crystal and surface energy, and an insulator's band edges, were calculated once beforehand, and aren't among this design's timed runs.", "check_against_measurements": {"summary": "The work of adhesion was compared with published wetting, mostly read at second hand (Harding 1970, Ogino 1973, Li 1992, Gladkikh 2015, and others). Nearly all is of liquid drops, whose works were divided by 0.78, the median ratio of the liquids' measured tensions to the calculated surface energies. On 46 pairs, changes were 0.73 J/m² off, against 0.84 for predicting none, but changes of substrate alone were no better than predicting none, and Fe, Co and Ni on silica came out about 1 J/m² too low. So the least change is supported only for a change of metal. A single contact angle, fitted to all pairs, does better, at 0.60. Pairs that reacted in the laboratory were left out, though some are allowed here, such as Ti on MgO. The angle was not scored, and the height and the barrier are unchecked. Three pairs that were found later, on Y₂O₃ and BaTiO₃, were missed by 0.4 to 0.6 J/m², and leave those figures nearly as they are. Only 16 of the listed crystals were compared, so the rest are unchecked, as are films of Sb, Bi and compounds.", "properties": {"work of adhesion": {"bar": "missed, with an error in a change of 0.73 J/m² where at most 0.45 was allowed, and 73% of signs right where 80% were needed", "least_change_taken_as_resolved": "0.8 J/m²"}}, "failed": {"a work of adhesion's change between two substrates": "an error in a change of 0.68 J/m², against a bar of 0.45 and 0.60 for predicting no change"}}, "warnings": ["The pair was screened for reactions by a potential with no spin, which can miss this metal's."], "work_of_adhesion_J_per_m2": 1.83, "work_to_part_J_per_m2": 1.83, "work_to_part_before_sides_relax_J_per_m2": 2.4, "work_to_part_by_PET_MAD_J_per_m2": 1.5, "given_back_as_sides_relax_J_per_m2": {"film": 0.21, "ceramic": 0.36}, "contact_angle_degrees": 105, "metal_surface_energy_J_per_m2": 2.47, "ceramic_surface_energy_mean_of_both_faces_J_per_m2": 1.87, "first_layer_above_highest_ceramic_atom_angstrom": 1.8, "first_layer_to_nearest_ceramic_atom": {"Ni–O": {"least_angstrom": 1.9, "mean_angstrom": 2.5, "film_atoms": 14, "film_atoms_near_the_least": 7, "near_means_within_angstrom": 0.35}, "Ni–Zr": {"least_angstrom": 2.51, "mean_angstrom": 2.98, "film_atoms": 14, "film_atoms_near_the_least": 4, "near_means_within_angstrom": 0.35}}, "in_the_top_angstrom_of_a_cell_of_the_bare_face": "4 O and 2 Zr", "area_angstrom2": 74.3, "film_principal_strains": [0.0617, -0.0392], "angle_as_laid_between_film_shortest_in_plane_bond_and_face_shortest_repeat_degrees": 0.0, "k_mesh": [5, 2, 1], "electron_barrier_with_HSE06_edges_eV": 2.26, "ceramic_HSE06_gap_on_its_mesh_eV": 5.52, "barrier_range_over_the_middle_atoms_eV": 0.43, "barrier_definition": "The bulk's HSE06 conduction edge, lined up on the electrostatic potential at the slab's middle atoms, less the slab's r²SCAN+rVV10 Fermi level. The range is the span of those atoms' line-ups. That span is between single sites of a thin, relaxed slab, and isn't the mean's error. In 173 test designs the innermost atoms alone moved the mean by at most about 0.25 eV.", "bulk_HSE06_and_r2SCAN_edges_seconds_on_16_CPUs": 137, "crystals": ["ZrO₂ is indexed in Pca21, with a = 5.271 Å, b = 5.061 Å, c = 5.084 Å, as DFT relaxed it. It started from the Materials Project's entry mp-556605, which PET-MAD relaxed first."], "structure_relaxed_by_PET_MAD": {"cell_angstrom": [[0.0, 5.084, 0.0], [-14.615, 0.0, 0.0], [0.0, 0.0, 28.38]], "elements": ["O", "O", "O", "O", "O", "O", "Zr", "Zr", "Zr", "Zr", "O", "O", "O", "O", "Zr", "Zr", "Zr", "Zr", "O", "O", "O", "O", "O", "O", "O", "O", "O", "O", "O", "O", "Zr", "Zr", "Zr", "Zr", "O", "O", "O", "O", "Zr", "Zr", "Zr", "Zr", "O", "O", "O", "O", "O", "O", "O", "O", "O", "O", "O", "O", "Zr", "Zr", "Zr", "Zr", "O", "O", "O", "O", "Zr", "Zr", "Zr", "Zr", "O", "O", "O", "O", "O", "O", "Ni", "Ni", "Ni", "Ni", "Ni", "Ni", "Ni", "Ni", "Ni", "Ni", "Ni", "Ni", "Ni", "Ni", "Ni", "Ni", "Ni", "Ni", "Ni", "Ni", "Ni", "Ni", "Ni", "Ni", "Ni", "Ni", "Ni", "Ni", "Ni", "Ni", "Ni", "Ni", "Ni", "Ni", "Ni", "Ni", "Ni", "Ni", "Ni", "Ni", "Ni", "Ni", "Ni", "Ni", "Ni", "Ni", "Ni", "Ni", "Ni", "Ni", "Ni", "Ni", "Ni", "Ni", "Ni", "Ni"], "positions_angstrom": [[-2.486, 1.207, 5.5], [-9.794, 1.207, 5.5], [-6.895, 3.432, 5.522], [-14.202, 3.432, 5.522], [-2.376, 3.839, 5.686], [-9.684, 3.839, 5.686], [-4.077, 0.016, 5.941], [-11.385, 0.016, 5.941], [-0.707, 5.009, 5.969], [-8.015, 5.009, 5.969], [-5.995, 0.846, 6.035], [-13.302, 0.846, 6.035], [-4.48, 3.279, 6.818], [-11.787, 3.279, 6.818], [-2.503, 2.534, 7.251], [-9.81, 2.534, 7.251], [-6.332, 2.565, 7.267], [-13.64, 2.565, 7.267], [-0.806, 1.271, 7.598], [-8.114, 1.271, 7.598], [-3.681, 0.742, 7.717], [-10.989, 0.742, 7.717], [-0.748, 3.832, 7.718], [-8.056, 3.832, 7.718], [-5.965, 1.264, 9.092], [-13.272, 1.264, 9.092], [-3.103, 3.255, 9.13], [-10.411, 3.255, 9.13], [-5.863, 3.813, 9.201], [-13.171, 3.813, 9.201], [-0.378, 0.022, 9.422], [-7.686, 0.022, 9.422], [-4.197, 5.067, 9.591], [-11.505, 5.067, 9.591], [-2.206, 0.711, 10.001], [-9.514, 0.711, 10.001], [-0.681, 3.253, 10.467], [-8.012, 3.259, 10.48], [-6.031, 2.537, 10.884], [-13.34, 2.54, 10.905], [-2.508, 2.559, 11.029], [-9.818, 2.527, 11.062], [-4.357, 1.268, 11.256], [-11.67, 1.255, 11.278], [-7.14, 0.724, 11.337], [-14.409, 0.729, 11.346], [-4.248, 3.802, 11.346], [-11.534, 3.801, 11.393], [-2.174, 1.303, 12.748], [-9.543, 1.235, 12.846], [-6.572, 3.236, 12.747], [-13.857, 3.311, 12.791], [-2.06, 3.84, 12.811], [-9.38, 3.775, 12.899], [-3.865, 0.006, 13.045], [-11.206, -0.048, 13.119], [-0.397, 5.098, 13.188], [-7.678, 5.013, 13.157], [-5.7, 0.656, 13.626], [-12.99, 0.716, 13.74], [-4.201, 3.291, 14.154], [-11.482, 3.291, 14.322], [-2.266, 2.547, 14.535], [-9.493, 2.475, 14.631], [-6.018, 2.435, 14.605], [-13.408, 2.536, 14.668], [-0.573, 1.321, 14.82], [-7.81, 1.182, 14.822], [-3.272, 0.727, 14.93], [-10.543, 0.685, 15.193], [-0.53, 3.819, 14.951], [-7.694, 3.676, 14.943], [-5.277, 4.587, 16.993], [-5.28, 7.156, 17.078], [-7.409, 6.095, 16.778], [-9.534, 4.996, 16.831], [-7.415, 8.669, 16.825], [-9.486, 7.554, 17.158], [-11.51, 6.346, 16.779], [-13.55, 5.192, 17.001], [-11.541, 8.847, 16.9], [-13.57, 7.752, 17.151], [-15.563, 6.523, 16.807], [-3.215, 5.686, 16.784], [-15.597, 9.102, 16.799], [-3.196, 8.212, 17.033], [-3.842, 4.363, 18.929], [-3.8, 6.842, 18.926], [-5.959, 5.817, 18.913], [-8.036, 4.728, 18.834], [-5.946, 8.395, 18.94], [-7.971, 7.251, 18.908], [-10.081, 6.146, 18.944], [-12.165, 5.037, 18.896], [-10.113, 8.763, 18.979], [-12.107, 7.535, 18.911], [-14.276, 6.468, 18.962], [-16.355, 5.355, 18.796], [-14.282, 9.063, 18.964], [-16.314, 7.898, 18.847], [-2.391, 4.131, 20.879], [-2.391, 6.673, 20.879], [-4.479, 5.583, 20.879], [-6.567, 4.494, 20.879], [-4.479, 8.126, 20.879], [-6.567, 7.036, 20.879], [-8.655, 5.946, 20.879], [-10.743, 4.857, 20.879], [-8.655, 8.489, 20.879], [-10.743, 7.399, 20.879], [-12.831, 6.31, 20.879], [-14.919, 5.22, 20.879], [-12.831, 8.852, 20.879], [-14.919, 7.762, 20.879], [-5.175, 4.373, 22.88], [-5.175, 6.915, 22.88], [-7.263, 5.826, 22.88], [-9.351, 4.736, 22.88], [-7.263, 8.368, 22.88], [-9.351, 7.278, 22.88], [-11.439, 6.189, 22.88], [-13.527, 5.099, 22.88], [-11.439, 8.731, 22.88], [-13.527, 7.641, 22.88], [-15.615, 6.552, 22.88], [-3.087, 5.462, 22.88], [-15.615, 9.094, 22.88], [-3.087, 8.004, 22.88]]}, "structure_relaxed_by_DFT": {"cell_angstrom": [[0.0, 5.084, 0.0], [-14.615, 0.0, 0.0], [0.0, 0.0, 28.38]], "elements": ["O", "O", "O", "O", "O", "O", "Zr", "Zr", "Zr", "Zr", "O", "O", "O", "O", "Zr", "Zr", "Zr", "Zr", "O", "O", "O", "O", "O", "O", "O", "O", "O", "O", "O", "O", "Zr", "Zr", "Zr", "Zr", "O", "O", "O", "O", "Zr", "Zr", "Zr", "Zr", "O", "O", "O", "O", "O", "O", "O", "O", "O", "O", "O", "O", "Zr", "Zr", "Zr", "Zr", "O", "O", "O", "O", "Zr", "Zr", "Zr", "Zr", "O", "O", "O", "O", "O", "O", "Ni", "Ni", "Ni", "Ni", "Ni", "Ni", "Ni", "Ni", "Ni", "Ni", "Ni", "Ni", "Ni", "Ni", "Ni", "Ni", "Ni", "Ni", "Ni", "Ni", "Ni", "Ni", "Ni", "Ni", "Ni", "Ni", "Ni", "Ni", "Ni", "Ni", "Ni", "Ni", "Ni", "Ni", "Ni", "Ni", "Ni", "Ni", "Ni", "Ni", "Ni", "Ni", "Ni", "Ni", "Ni", "Ni", "Ni", "Ni", "Ni", "Ni", "Ni", "Ni", "Ni", "Ni", "Ni", "Ni"], "positions_angstrom": [[-2.486, 1.207, 5.5], [-9.794, 1.207, 5.5], [-6.895, 3.432, 5.522], [-14.202, 3.432, 5.522], [-2.376, 3.839, 5.686], [-9.684, 3.839, 5.686], [-4.077, 0.016, 5.941], [-11.385, 0.016, 5.941], [-0.707, 5.009, 5.969], [-8.015, 5.009, 5.969], [-5.995, 0.846, 6.035], [-13.302, 0.846, 6.035], [-4.48, 3.279, 6.818], [-11.787, 3.279, 6.818], [-2.503, 2.534, 7.251], [-9.81, 2.534, 7.251], [-6.332, 2.565, 7.267], [-13.64, 2.565, 7.267], [-0.806, 1.271, 7.598], [-8.114, 1.271, 7.598], [-3.681, 0.742, 7.717], [-10.989, 0.742, 7.717], [-0.748, 3.832, 7.718], [-8.056, 3.832, 7.718], [-5.965, 1.264, 9.092], [-13.272, 1.264, 9.092], [-3.103, 3.255, 9.13], [-10.411, 3.255, 9.13], [-5.863, 3.813, 9.201], [-13.171, 3.813, 9.201], [-0.378, 0.022, 9.422], [-7.686, 0.022, 9.422], [-4.197, 5.067, 9.591], [-11.505, 5.067, 9.591], [-2.206, 0.711, 10.001], [-9.514, 0.711, 10.001], [-0.68, 3.246, 10.451], [-8.013, 3.256, 10.468], [-6.033, 2.534, 10.882], [-13.34, 2.539, 10.905], [-2.51, 2.565, 11.027], [-9.821, 2.529, 11.065], [-4.357, 1.272, 11.253], [-11.673, 1.259, 11.27], [-7.129, 0.713, 11.331], [-14.403, 0.724, 11.334], [-4.253, 3.805, 11.338], [-11.531, 3.802, 11.392], [-2.155, 1.303, 12.718], [-9.536, 1.227, 12.812], [-6.581, 3.214, 12.738], [-13.842, 3.318, 12.782], [-2.05, 3.839, 12.783], [-9.385, 3.763, 12.896], [-3.855, 0.007, 13.041], [-11.204, -0.043, 13.132], [-0.397, 5.103, 13.186], [-7.675, 4.997, 13.158], [-5.696, 0.623, 13.638], [-12.992, 0.726, 13.736], [-4.196, 3.259, 14.097], [-11.483, 3.306, 14.375], [-2.266, 2.543, 14.5], [-9.479, 2.458, 14.604], [-6.01, 2.418, 14.584], [-13.424, 2.543, 14.658], [-0.578, 1.326, 14.808], [-7.811, 1.166, 14.799], [-3.238, 0.705, 14.894], [-10.523, 0.677, 15.133], [-0.542, 3.828, 14.927], [-7.684, 3.662, 14.941], [-5.269, 4.574, 17.003], [-5.262, 7.142, 17.077], [-7.374, 6.064, 16.797], [-9.508, 4.982, 16.878], [-7.389, 8.627, 16.854], [-9.464, 7.53, 17.164], [-11.488, 6.309, 16.798], [-13.56, 5.208, 17.016], [-11.516, 8.819, 16.828], [-13.559, 7.765, 17.156], [-15.577, 6.567, 16.843], [-3.198, 5.658, 16.793], [-15.603, 9.106, 16.822], [-3.183, 8.194, 17.039], [-3.833, 4.363, 18.95], [-3.798, 6.85, 18.949], [-5.939, 5.816, 18.934], [-8.02, 4.729, 18.871], [-5.939, 8.393, 18.946], [-7.976, 7.245, 18.932], [-10.08, 6.154, 18.97], [-12.167, 5.039, 18.9], [-10.111, 8.773, 18.967], [-12.116, 7.554, 18.926], [-14.267, 6.486, 18.981], [-16.348, 5.377, 18.838], [-14.283, 9.076, 18.979], [-16.33, 7.922, 18.876], [-2.393, 4.15, 20.916], [-2.393, 6.692, 20.916], [-4.481, 5.602, 20.916], [-6.569, 4.513, 20.916], [-4.481, 8.145, 20.916], [-6.569, 7.055, 20.916], [-8.657, 5.966, 20.916], [-10.745, 4.876, 20.916], [-8.657, 8.508, 20.916], [-10.745, 7.418, 20.916], [-12.833, 6.329, 20.916], [-14.921, 5.239, 20.916], [-12.833, 8.871, 20.916], [-14.921, 7.781, 20.916], [-5.177, 4.392, 22.917], [-5.177, 6.934, 22.917], [-7.265, 5.845, 22.917], [-9.353, 4.755, 22.917], [-7.265, 8.387, 22.917], [-9.353, 7.297, 22.917], [-11.441, 6.208, 22.917], [-13.529, 5.118, 22.917], [-11.441, 8.75, 22.917], [-13.529, 7.66, 22.917], [-15.616, 6.571, 22.917], [-3.089, 5.481, 22.917], [-15.616, 9.113, 22.917], [-3.089, 8.024, 22.917]]}, "run_times": ["search of a film's placings with PET-MAD (128 atoms): 127 s on 16 vCPUs (AMD EPYC).", "r²SCAN+rVV10 relaxation of a slab (128 atoms): 421 s on 60 vCPUs (AMD EPYC).", "r²SCAN+rVV10 relaxation of a slab, 4 runs (56 to 72 atoms): 87 to 1,311 s each on 16 vCPUs (Intel Xeon).", "r²SCAN+rVV10 levels of a slab (128 atoms): 381 s on 60 vCPUs (Intel Xeon)."]}